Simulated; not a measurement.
{"step": "H in the O vacancy → the vacancy + H on a nearby anion, in a cell of charge +1", "site": "a vacancy of O", "place": "0.2 Å into the amorphous HfO₂ from interface 2, the first interface of SiO₂ with HfO₂", "stack": "La-doped HfO₂/SiO₂ on Si(001)", "series": ["the reactions of one O vacancy (at O176, a vacancy of O) in a stack of La-doped HfO₂/SiO₂ on Si(001), by the reagent", "the step H in the O vacancy → the vacancy + H on a nearby anion, in a cell of charge +1, at the O vacancy of amorphous HfO₂ in a stack of La-doped HfO₂/SiO₂ on Si(001), by its depth at interface 2, the first interface of SiO₂ with HfO₂"], "model": "The clean cell has 287 atoms and is 10.9 × 10.9 Å in the plane. It repeats 16 Å of Si, 6 Å of amorphous SiO₂, 11 Å of amorphous HfO₂ and 6 Å of amorphous SiO₂, with no vacuum. The cell is a periodic stack of 16 Å of Si(001), at its own r²SCAN lattice in the plane, and 11 Å of amorphous HfO₂, of about 9.0 g/cm³, with 6 Å of amorphous SiO₂ between them on each side. Two La atoms (1.7×10¹⁴ cm⁻²) lie at each interface of the SiO₂ with the HfO₂, as a dipole layer. The channel's two faces have 24 Si–O and 4 Si–H bonds, and 2 Si–Si between their own atoms. The film has just enough oxygen to close every shell. The learned potentials NEP89 and PET-MAD melted the film and cooled it over about 160 ps, with restraints that kept the faces' chosen bonds, the layers and a small dipole, and kept it from crystallising. It was chosen from several such quenches for a clean gap and a weak field in the channel, in r²SCAN. r²SCAN made and undid 24 defects in it, to let it settle, and relaxed its atoms and its period. A real interface has many local structures, and this is only one model.", "method": "Plane-wave PAW DFT in our DFT code, with waves that fade out about a cutoff of 510 eV and end at 561, the one k-point (¼, ¼, ¼) and 0.01 eV of Gaussian smearing. A model of springs sketched routes for this step, with its possible partners and the sides from which they meet. A learned potential followed those, and proposed 4 routes. The meta-GGA r²SCAN took a single point at each one's top, and relaxed the ends of the lowest 2, with all atoms free in a fixed lattice. It ran a climbing-image nudged elastic band of five inner images on 1 of them. The screened hybrid HSE06 then relaxed that route's ends and band again. The values in the double range-separated hybrid HISS are single points on HSE06's structures. A charge's periodic images are removed by this study's own solution of Komsa and Pasquarello's model for layered dielectrics. A band edge is the bulk's in the same functional, lined up by the potential in its layer. Every functional's start, top and end were solved with a search for lower electronic states. This is one step at one site of one model, and another mechanism can be lower. The energies have no vibrations, tunnelling or temperature.", "known_errors": "Against 10 measured activation energies of H₂'s reaction with dangling bonds and of the H's loss, with zero-point terms, HSE06 was 0.35 eV off on average (16% of their size). That missed our marks, but beat predicting no change between like cases. The others' mean misses were: HISS 0.36 eV (17%), r²SCAN 0.39 eV (18%). At the Si and Ge of a channel, its barriers counted from H₂ in the gas were on average 0.33 eV too low (21%), and its energies to free an H atom 0.48 eV too high (18%). Some of the measured barriers count from H₂ dissolved in the oxide, which could move that first error by 0.1 eV (6%) either way. Those are all in Si, SiGe, SiC or SiO₂, and no other material's, passivant's or step's energy was checked. In 162 cases drawn at random, a wider search from another seed found a top over 0.1 eV lower in r²SCAN for 11, by up to 1.05 eV (65% of its barrier). In 124 cases, VASP's r²SCAN barrier on the same structures differed by 0.01 eV on average (0.9%).", "conventions": "The reaction energy is the end's less the start's. Each is this route's own local minimum, with the reactants or the products side by side, and their lowest form can lie well under it. Atoms keep their numbers in the clean stack, but for added ones and the site's own H, which follow those, and z runs across the layers. Each near atom is given in one periodic image, so a bond may cross the cell's edge. An IAO charge is an atom's charge in our DFT code's intrinsic atomic orbitals. This thin cell's gap is wider than the bulk's, so it can hold a carrier on atoms that it would leave in a thick layer.", "bonds_in_HSE06": {"broken": ["Hf137–O237", "Si206–H288", "La216–O237"], "formed": ["O237–H288"]}, "barrier_eV": {"HSE06": 1.76, "HISS": 1.94, "r²SCAN": 1.81}, "reverse_barrier_eV": {"HSE06": 0.13, "HISS": 0.15, "r²SCAN": 0.06}, "reaction_energy_eV": {"HSE06": 1.63, "HISS": 1.8, "r²SCAN": 1.75}, "agreement_of_the_functionals": {"spread_of_the_barrier": "0.18 eV, or 10% of HSE06's barrier", "all_give_the_reaction_energy_one_sign": true}, "paths": {"HSE06": {"distance_along_it_angstrom": [0.0, 0.77, 1.52, 2.28, 3.11, 3.62, 4.1], "uncorrected_energy_eV": [0.0, 0.0, 0.02, 0.25, 1.79, 1.66, 1.63], "lengths_angstrom": {"Hf137–O237": [2.43, 2.99, 3.21, 3.44, 3.62, 3.57, 3.55], "Si206–H288": [1.51, 1.5, 1.5, 1.51, 2.1, 2.51, 2.69], "La216–O237": [2.88, 2.84, 2.86, 3.04, 3.05, 3.16, 3.18], "La216–H288": [2.7, 2.69, 2.68, 2.7, 2.7, 2.86, 2.94], "O237–H288": [2.85, 2.54, 2.4, 2.08, 1.17, 1.0, 0.99], "La245–H288": [2.72, 2.68, 2.69, 2.66, 2.59, 2.72, 2.79]}}, "r²SCAN": {"distance_along_it_angstrom": [0.0, 0.66, 1.43, 2.27, 3.01, 3.48, 3.79], "uncorrected_energy_eV": [0.0, 0.03, 0.05, 0.45, 1.84, 1.76, 1.75], "lengths_angstrom": {"Hf137–O237": [2.37, 2.7, 3.2, 3.46, 3.59, 3.54, 3.52], "Si206–H288": [1.51, 1.5, 1.49, 1.53, 2.13, 2.5, 2.62], "La216–O237": [2.86, 2.82, 2.86, 3.05, 3.07, 3.17, 3.18], "La216–H288": [2.7, 2.67, 2.67, 2.69, 2.71, 2.84, 2.9], "O237–H288": [2.85, 2.65, 2.39, 1.95, 1.16, 1.01, 1.0], "La245–H288": [2.72, 2.7, 2.69, 2.63, 2.6, 2.71, 2.77]}}}, "hydrogen's_vibrations_in_r²SCAN": {"moving_atoms_with_all_others_held": ["H288"], "harmonic_modes_per_cm": {"start": [859, 1029, 2049], "top": ["729i", 1108, 1349], "end": [752, 971, 2997]}, "zero_point_energy_to_add_eV": {"barrier": {"H": -0.092, "D": -0.065}, "reverse_barrier": {"H": -0.14, "D": -0.099}, "reaction_energy": {"H": 0.049, "D": 0.034}}}, "rates": {"about": "Estimates as (kT/h) exp(−barrier/kT), with any zero-point term above, and with no entropy or tunnelling. They are for atoms that already lie as at that end, so the supply of a reactant isn't in them. A barrier under 0.15 eV has none, nor has a path with no top between its ends, or an end that is held or that lies over a dip. The isotope ratio is from the harmonic partition functions of the modes above. An error of 0.1 eV is a factor of 18 at 125 °C, and of 6 at 400 °C.", "forward at 125 °C": {"log10_per_second": {"HSE06": -8.2, "HISS": -10.5, "r²SCAN": -8.8}, "spread_in_decades": 2.3, "rate_over_that_with_D_for_every_moving_H": 2.3}, "forward at 400 °C": {"log10_per_second": {"HSE06": 0.7, "HISS": -0.7, "r²SCAN": 0.3}, "spread_in_decades": 1.4, "rate_over_that_with_D_for_every_moving_H": 1.8}}, "electrons_in_HSE06": {"gap of Si, eV": 1.13, "start": {"iao_charges": {"H288": -0.22, "Si206": 1.56, "La245": 1.29, "La216": 1.22, "O237": -0.91}}, "top": {"iao_charges": {"H288": 0.22, "Si206": 1.15, "La245": 1.26, "La216": 1.18, "O237": -0.85}, "localised orbitals over the valence edge of Si": [{"eV": -1.56, "spin": "both", "filling": 1.0, "largest_shares": {"Si206": 0.25, "H288": 0.25, "O237": 0.1, "O147": 0.1}}]}, "end": {"iao_charges": {"H288": 0.36, "Si206": 1.03, "La245": 1.24, "La216": 1.14, "O237": -0.8}, "localised orbitals over the valence edge of Si": [{"eV": -1.07, "spin": "both", "filling": 1.0, "largest_shares": {"Si206": 0.39, "H288": 0.13, "O147": 0.1, "O190": 0.07}}]}}, "ends_in_HSE06": {"start": [{"atom": "H288", "bonds_angstrom": {"Si206": 1.511, "La216": 2.704, "La245": 2.723}, "bond_angles_degrees": [98.3, 101.0, 119.5]}, {"atom": "Si206", "bonds_angstrom": {"H288": 1.511, "O232": 1.572, "O147": 1.595, "O190": 1.687}, "bond_angles_degrees": [98.3, 101.7, 107.3, 113.8, 113.8, 121.0]}, {"atom": "La245", "bonds_angstrom": {"O128": 2.246, "O267": 2.362, "O166": 2.537, "O207": 2.614, "O200": 2.708, "H288": 2.723, "O237": 2.748, "O186": 2.766}}, {"atom": "La216", "bonds_angstrom": {"O211": 2.231, "O284": 2.279, "O270": 2.43, "O190": 2.667, "O193": 2.688, "H288": 2.704, "O267": 2.732, "O237": 2.879, "O244": 2.952}}, {"atom": "O237", "bonds_angstrom": {"Si215": 1.62, "Hf137": 2.427, "La245": 2.748, "La216": 2.879}, "bond_angles_degrees": [78.3, 93.2, 96.2, 122.0, 122.6, 130.4]}], "end": [{"atom": "H288", "bonds_angstrom": {"O237": 0.986}}, {"atom": "Si206", "bonds_angstrom": {"O232": 1.623, "O147": 1.666, "O190": 1.825}, "bond_angles_degrees": [97.1, 103.8, 117.4]}, {"atom": "La245", "bonds_angstrom": {"O128": 2.276, "O267": 2.433, "O207": 2.599, "O166": 2.644, "O237": 2.677, "O186": 2.698, "O200": 2.859, "O147": 3.041}}, {"atom": "La216", "bonds_angstrom": {"O284": 2.267, "O211": 2.296, "O270": 2.413, "O190": 2.579, "O193": 2.675, "O267": 2.71, "O244": 3.032}}, {"atom": "O237", "bonds_angstrom": {"H288": 0.986, "Si215": 1.666, "La245": 2.677}, "bond_angles_degrees": [86.1, 117.5, 148.1]}]}, "near_atoms_in_HSE06_angstrom": {"start": {"H288": [0.72, -0.41, 0.46], "O237": [-1.51, 1.29, -0.07], "Si206": [2.01, -0.86, 1.1], "O194": [0.75, -0.81, -2.07], "La245": [-1.62, -0.71, 1.82], "Si215": [-2.03, 1.32, -1.6], "La216": [1.1, 2.26, 0.67], "O267": [-0.97, 1.51, 2.3], "O190": [3.0, 0.4, 0.56], "O147": [1.59, -0.97, 2.63], "Si138": [-0.72, -1.3, -2.63], "O244": [1.03, 1.86, -2.25], "O201": [-1.63, 0.03, -2.5], "O232": [2.58, -2.19, 0.5], "O135": [-1.43, 2.69, -2.25], "O207": [-1.38, -3.13, 0.87], "O200": [-3.28, -1.7, -0.08], "O260": [-3.65, 1.39, -1.66], "O284": [1.35, 2.24, 2.94], "O166": [-3.93, 0.24, 1.34], "O211": [-0.39, 3.92, 0.84], "Hf137": [-2.07, 3.02, 1.54], "O128": [-2.63, -0.03, 3.71], "O253": [-3.73, 3.2, 0.22], "O270": [3.12, 3.26, 1.57], "O193": [2.34, 4.31, -0.55], "O186": [-3.16, -2.53, 3.22]}, "top, those over 0.1 Å from the start": {"H288": [0.0, 0.0, 0.0], "O237": [-1.05, 0.45, -0.26], "Si206": [1.71, -0.72, 0.98], "O194": [0.82, -0.9, -2.13], "La245": [-1.49, -0.74, 1.99], "Si215": [-1.81, 1.0, -1.61], "La216": [1.15, 2.35, 0.68], "O267": [-1.04, 1.65, 2.18], "O190": [2.95, 0.49, 0.54], "O147": [1.36, -0.92, 2.59], "Si138": [-0.62, -1.4, -2.73], "O244": [1.21, 1.78, -2.29], "O201": [-1.54, -0.05, -2.8], "O232": [2.49, -2.06, 0.54], "O135": [-1.21, 2.48, -1.94], "O207": [-1.29, -3.05, 0.82], "O260": [-3.4, 1.21, -1.37], "O284": [1.33, 2.34, 2.95], "O211": [-0.39, 4.02, 0.87], "Hf137": [-2.08, 3.29, 1.73], "O128": [-2.6, 0.08, 3.79], "O253": [-3.58, 3.24, 0.25], "O193": [2.43, 4.27, -0.6], "O186": [-3.14, -2.45, 3.27]}, "end, those over 0.1 Å from the start": {"H288": [-0.36, 0.08, -0.46], "O237": [-1.24, 0.53, -0.38], "Si206": [1.71, -0.74, 1.05], "La245": [-1.49, -0.75, 1.96], "Si215": [-1.96, 1.06, -1.79], "O267": [-1.03, 1.63, 2.15], "O190": [2.98, 0.49, 0.6], "O147": [1.46, -1.02, 2.67], "Si138": [-0.68, -1.39, -2.77], "O244": [1.14, 1.81, -2.28], "O201": [-1.63, -0.07, -2.89], "O232": [2.53, -2.05, 0.55], "O135": [-1.31, 2.51, -2.11], "O207": [-1.31, -3.07, 0.8], "O260": [-3.52, 1.26, -1.51], "Hf137": [-2.07, 3.27, 1.71], "O128": [-2.58, 0.07, 3.78], "O253": [-3.59, 3.21, 0.23], "O193": [2.42, 4.28, -0.6]}}, "other_routes_in_r²SCAN": ["Its end relaxed to the start's bonds, or most of the way."], "run_times": ["r²SCAN relaxation in our DFT code (287 atoms): 182 s on 16 vCPUs (AMD EPYC).", "r²SCAN single point with a search for lower states in our DFT code, 4 runs (287 atoms): 214 to 518 s each on 32 vCPUs (AMD EPYC, Intel Xeon).", "sketches of the reaction's routes from a model of springs: 3 s on 2 vCPUs (AMD EPYC).", "searches for saddles and their ends with a learned potential, and not DFT (287 atoms): 33 s on one shared H100.", "r²SCAN single point in our DFT code, 4 runs (287 atoms): 72 to 160 s each on 16 vCPUs (AMD EPYC, Intel Xeon).", "r²SCAN relaxation of a reaction's end in our DFT code, 4 runs (287 atoms): 211 to 677 s each on 16 vCPUs (AMD EPYC, Intel Xeon).", "r²SCAN elastic band in our DFT code (287 atoms): 727 s on 32 vCPUs (AMD EPYC).", "HSE06 relaxation in our DFT code (287 atoms): 473 s on 32 vCPUs (AMD EPYC).", "HSE06 single point with a search for lower states in our DFT code (287 atoms): 79 s on one H200.", "HSE06 relaxation of a reaction's end in our DFT code, 2 runs (287 atoms): 476 to 732 s each on 32 vCPUs (AMD EPYC, Intel Xeon).", "HSE06 elastic band in our DFT code (287 atoms): 155 s on one H100.", "HSE06 single point with a search for lower states in our DFT code, 3 runs (287 atoms): 74 s each on one H100.", "HISS single point with a search for lower states in our DFT code, 3 runs (287 atoms): 93 to 95 s each on one H100.", "HISS single point with a search for lower states in our DFT code (287 atoms): 97 s on one H200.", "r²SCAN displacements of hydrogen in our DFT code, 3 runs (287 atoms): 275 to 411 s each on 16 vCPUs (AMD EPYC, Intel Xeon)."]}